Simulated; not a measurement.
{"material": "amorphous Hf₅₄Y₄₆ oxide", "nominal_atomic_percent": {"Hf": 19.49, "O": 63.9, "Y": 16.61}, "how_its_cells_were_made": "The learned potential PET-MAD-S 1.6 cooled 6 melts of about 97 atoms (starting temperature 4400 to 4500 K) at 98 to 860 K/ps, with its pressure corrected to DFT's, to 45% of their starting temperature, and then to 300 K in a few ps. VASP, in r²SCAN+rVV10 without spin, then relaxed each glass's atoms and volume at 0 K. Springs kept the hot anions from pairing. So fast a quench leaves more disorder than a real glass has, and the composition may really crystallise or unmix.", "cell": "Number 3 of 6. One cell's values scatter about the glass's.", "atoms_in_the_cell": {"Hf": 19, "O": 62, "Y": 16}, "structure": {"method": "A learned potential's quench, last relaxed in r²SCAN+rVV10 by our DFT code.", "cubic_cell_side_angstrom": 10.775, "positions_angstrom": {"Hf": [[9.97, 0.26, 9.76], [0.03, 8.26, 7.04], [9.8, 8.83, 1.57], [9.61, 10.62, 4.45], [7.47, 8.35, 6.41], [1.68, 3.96, 2.36], [4.29, 3.19, 7.66], [3.13, 8.39, 8.07], [1.91, 8.43, 3.47], [9.42, 5.27, 8.12], [8.41, 8.29, 9.64], [5.83, 6.42, 8.8], [0.28, 3.29, 10.01], [3.89, 3.96, 0.01], [4.04, 6.35, 2.2], [6.18, 3.8, 2.4], [0.8, 0.69, 1.8], [7.17, 4.98, 5.51], [1.75, 5.29, 7.75]], "O": [[8.65, 1.38, 8.71], [5.55, 5.47, 3.62], [9.31, 9.02, 5.77], [4.11, 9.45, 6.73], [6.04, 10.72, 10.53], [7.93, 5.06, 2.17], [7.34, 2.63, 1.04], [8.37, 4.1, 6.87], [0.09, 6.04, 6.69], [9.56, 1.02, 2.75], [2.75, 10.1, 4.04], [0.28, 0.68, 5.62], [4.25, 7.34, 9.62], [3.97, 3.38, 2.12], [7.71, 6.23, 9.55], [0.08, 4.09, 3.75], [4.57, 2.28, 9.97], [0.35, 5.36, 9.58], [4.39, 0.99, 5.08], [2.61, 5.4, 0.91], [2.77, 4.09, 6.44], [5.48, 4.46, 8.94], [2.01, 2.86, 0.33], [8.46, 6.32, 4.78], [0.15, 3.75, 7.83], [3.72, 7.56, 4.02], [10.15, 7.59, 10.56], [7.51, 3.55, 4.17], [6.03, 1.95, 7.67], [6.38, 6.41, 6.86], [5.29, 10.25, 2.52], [6.64, 10.18, 6.26], [0.35, 9.85, 3.0], [6.45, 8.0, 4.78], [2.78, 0.24, 1.18], [2.85, 4.18, 9.01], [3.41, 6.53, 7.15], [8.42, 9.39, 3.0], [2.74, 7.96, 1.58], [5.4, 3.91, 5.98], [5.42, 7.64, 1.71], [8.12, 7.66, 0.98], [2.48, 5.4, 3.54], [3.63, 9.86, 9.4], [1.69, 2.04, 3.0], [0.96, 7.9, 5.15], [0.66, 1.44, 8.91], [8.61, 10.0, 0.14], [6.0, 1.89, 3.1], [10.33, 1.74, 0.47], [8.53, 1.24, 5.34], [1.54, 9.55, 7.37], [3.38, 1.42, 7.73], [1.42, 7.35, 8.55], [9.77, 9.46, 8.53], [5.34, 5.07, 0.89], [8.99, 3.95, 9.72], [6.7, 8.54, 8.48], [9.0, 7.29, 7.75], [0.42, 9.97, 0.38], [0.09, 7.26, 2.42], [10.71, 4.24, 1.19]], "Y": [[6.41, 1.78, 5.39], [3.88, 1.24, 2.92], [7.05, 2.69, 9.58], [2.71, 1.02, 9.81], [10.59, 6.09, 4.42], [2.43, 0.33, 6.07], [4.45, 9.33, 0.67], [9.09, 5.66, 0.5], [1.43, 7.05, 10.76], [9.23, 3.15, 2.65], [9.86, 2.02, 6.93], [7.12, 0.37, 1.64], [5.53, 10.62, 8.24], [7.19, 7.2, 2.9], [4.91, 9.47, 4.64], [3.92, 5.58, 5.26]]}}, "density": {"method": "The volume that VASP's r²SCAN+rVV10 gave after the learned potential's quench.", "known_error": "It was 4% from the measured density (root mean square) in 45 oxide glasses and dense films.", "g_per_cm3": 7.71}, "thermal_conductivity": {"method": "Calculated by the harmonic theory of Allen and Feldman, in r²SCAN+rVV10 without spin, by our plane-wave PAW DFT code. That relaxed the cell's atoms again at its volume, to 0.003 eV/Å, and found its force constants by perturbation theory, at 500 eV and Γ. They were interpolated to 4×4×4 wavevectors, with the long-ranged forces of the Born charges. A mode's diffusivity sums its couplings to the others by the heat flux, and we gave that sum's delta function a Gaussian's standard deviation of 1.1 meV, which is four spacings of the lower half of the modes. The modes have Bose–Einstein statistics, and the structure is frozen at every temperature. Anharmonicity, the long free paths of sound waves, any electrons' heat and a film's interfaces are left out.", "known_error": "It usually reads low, and it failed its check on films. For about 55 bulk oxide glasses at room temperature, it gave a median 0.8 of the measured value, and 0.65 to 1.1 for eight in ten. About a quarter of those were measured as diffusivities, which we multiplied by our own heat capacities. For 19 oxide and nitride films the median was 0.8 too, but that range was 0.5 to 1.6, and it predicted the changes between one laboratory's films no better than assuming none. In–Zn and In–Ga–Zn oxides read 0.45 to 0.75, and no oxide of Hf or Zr could be checked. Other temperatures are nearly unchecked, and the cold values can be much lower still, as Si₃N₄'s was at 100 K.", "at_300_k_w_per_m_k": 0.887, "along_x_y_and_z_at_300_k_w_per_m_k": [0.874, 0.908, 0.88], "by_temperature_w_per_m_k": {"100 K": 0.444, "150 K": 0.617, "200 K": 0.741, "250 K": 0.828, "300 K": 0.887, "400 K": 0.959, "500 K": 0.998, "600 K": 1.02}}, "dielectric_response": {"method": "Perturbation theory in r²SCAN+rVV10 by our DFT code, on a shifted 2×2×2 mesh, with the ions' part from the harmonic modes at Γ. One soft mode can dominate that part in a cell.", "known_error": "These weren't themselves checked against measurements. In 356 oxide cells both constants were a median 2% above those of a method in VASP, whose static constant erred by about 25% against measured oxides. That one was 1.6 to 1.8 times too high for five of nine films with much La or Zr, and only 0.4 to 0.6 of the four highest measured constants, those of Nb₂O₅, SrTa₂O₆, LaLuO₃ and a bismuth borate.", "electronic_dielectric_constant": 4.22, "static_dielectric_constant": 19.7, "mean_born_charges_e": {"Hf": 4.78, "O": -2.46, "Y": 3.87}}, "notes_on_the_results": {"remarks": ["2 of the 6 melts showed Bragg peaks at first, and ended amorphous only when cooled again, faster."]}, "run_times": ["r²SCAN+rVV10 relaxation, perturbation theory with a field and Allen–Feldman sums in our DFT code (97 atoms): 691 s on 16 vCPUs (AMD EPYC)."]}